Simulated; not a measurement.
{"formula": "RbCeAuS3", "space_group": "Cmcm", "property": "spin–orbit splittings at the band edges", "method": {"name": "r²SCAN with spin–orbit coupling", "program": "dft", "known_error": "In our tests on 11 semiconductors with no atom heavier than tellurium, r²SCAN's split-off energies were typically 5% under the measured ones (in Carrier and Wei, arXiv:cond-mat/0403409), while its gaps are usually too narrow, and its spin splittings have had only one test against measurement (Sakano et al., arXiv:1205.3005)."}, "notes": ["The bands, and so the gap, were made self-consistent with spin–orbit coupling, with no atom moved.", "The crystal has an inversion, which with time reversal keeps every level twofold, so no band's spins are split.", "Coordinates of k are in the reciprocal axes of the conventional cell.", "The remaining notes are on the crystal's structure and ground state.", "r²SCAN leaves the 4f electron of trivalent Ce at the Fermi level, which can make an insulator a metal. A partly filled 4f shell has several states in r²SCAN, and a calculation can end in one that is up to 0.1 eV per atom above the lowest.", "With spin–orbit coupling a gap in r²SCAN+rVV10 is usually too narrow, so it needn't be nearer the real one than the gap without."], "caution": "The crystal's structure or ground state is in some doubt; see the notes after the results.", "values": {"r²SCAN_gap_without_the_coupling_eV": 0.94, "r²SCAN_gap_with_the_coupling_eV": 0.78, "valence_top_at": "zone-boundary point k = (0, 1, 0)", "conduction_bottom_at": "zone-boundary point k = (0.5, 0.5, 0)", "valence_spin_splitting_meV": 0, "valence_spin_splitting_coefficient_α_eV_Å": 0, "conduction_spin_splitting_meV": 0, "conduction_spin_splitting_coefficient_α_eV_Å": 0}, "structure": {"cell": {"a": 4.107, "b": 14.385, "c": 10.437}, "sites": [["Rb", "4c", 0, 0.2591, 0.25], ["Ce", "4a", 0, 0, 0], ["Au", "4c", 0, 0.5515, 0.25], ["S", "4c", 0, 0.9398, 0.25], ["S", "8f", 0, 0.3749, 0.542]], "relaxed_in": "r²SCAN+rVV10", "starting_structure": "a calculated one from the Alexandria database"}, "ground_state": {"method": "r²SCAN+rVV10", "program": "dft", "energy_above_hull_meV_per_atom": 5, "magnetic_order": "none"}, "notes_on_the_results": {"notes": ["Without the coupling, neither edge is a threefold level that lies clear of the other bands, so no split-off energy is given.", "The remaining notes are on the crystal's structure and ground state.", "At its size, the gap in r²SCAN+rVV10 is typically 20 to 40% too narrow, by our tests, and can be under half the real one.", "Its Ce comes out tetravalent, with no moment, which is doubtful in a compound without N, O, F or Cl: in our tests Ce was trivalent in all 30 such compounds that had a gap and a measured structure, though most of their formulas ask for that. So the real crystal, if it exists, may have moments on Ce, and then a narrower gap or none, whatever the method's usual error."]}, "run_times": {"this_property": ["r²SCAN single point, 2 runs (12 atoms): 14 s (144 k-points) and 20 s (48 k-points) on 4 vCPUs (Intel Xeon).", "r²SCAN single point with band energies (12 atoms, 96 k-points, bands at 100 k-points): 18 s on 16 vCPUs (Intel Xeon).", "r²SCAN single point with band energies (12 atoms, 96 k-points, bands at 19 k-points): 18 s on 4 vCPUs (Intel Xeon).", "r²SCAN+SOC single point with band energies (12 atoms, 81 k-points, with a search for the band edges over many further k-points): 35 s on 16 vCPUs (Intel Xeon).", "Together these used 18 vCPU-minutes."]}}